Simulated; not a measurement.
{"step": "CH3CH2CHC* → CH3CHCHC* + H*", "face": "ZrSi₂(021)", "about": "Part of a network of reactions for the thermal atomic layer deposition of ZrSi2 on itself. The slab was cut from the crystal at rev-vdW-DF2's lattice (a = 3.698, b = 14.789, c = 3.674 Å), and is 8.9 Å thick, with its lowest 56% of atoms held and Si outermost. In rev-vdW-DF2 it had the lowest surface energy, by only 2.8%, of 36 endings of 9 low-index faces that aren't polar, each in its smallest cell, at chemical potentials midway between those of the film's equilibria with its two neighbouring solids. In rev-vdW-DF2's tests of this slab with Cl, CO and an adatom, a finer k-mesh than the energies' moved an energy of adsorption by up to 0.02 eV (1.3%), a wider cell (where the site was the same) by 0.03 eV (2.3%), and more held layers by 0.10 eV (7.1%), where the percentages are of those energies' mean size. By rev-vdW-DF2's static energies this ending would take up more Si even at the film's Si-poor limit, so a lone fragment here binds to a face that would probably be partly covered.", "method": "Plane-wave PAW DFT in our DFT code. rev-vdW-DF2 made the structures and vibrations, from starts that learned potentials proposed, and r²SCAN+rVV10, optB88-vdW and RPBE are single points on those structures. optB88-vdW is close kin to rev-vdW-DF2, so their agreement shows little, and RPBE has no dispersion, so it binds large fragments too weakly. A star marks what is adsorbed. Each fragment is alone in its cell on a clean face, where a film that grows is crowded and rough. Energies are electronic, with no zero-point energy unless they say so. The slab is Zr18Si36, with its lowest 30 atoms held, in a cell of 0.92 nm² by 27.5 Å, with a dipole correction. Its k-mesh is 2×2 shifted for structures and 3×3 for energies, which are extrapolated from a Gaussian smearing of 0.2 eV. Each energy had a search for lower electronic states. rev-vdW-DF2's also tested for a magnet, and the other methods have spin only where it found one. Wavenumbers are with the slab held still, so by the reduced mass the stretch of a bond to one of its atoms is too low, by up to about half where that atom is much the lighter. Reactants and products are each at their lowest found, and apart, from runs that aren't among those timed here. Atoms count as bonded within 1.22 times the sum of their covalent radii plus 0.1 Å, and hollows of different stacking aren't told apart.", "search": "The learned potential PET-MAD began 18 scans and 40 guesses with the bonds half made, and refined the lowest, which it also tried at 24 other places. Another learned potential climbed from 32 copies of the lowest tops. DFT tried 4 of the lowest paths, and a lower one may exist. Moves between sites and conformers are taken to be faster than the step. One calculator jumped between all these structures, which is the likely cause of any warning on its trajectory's energy.", "known_errors": ["Against 15 barriers of small molecules on Ru, Rh, Ir and NiAl, derived from measurements (three are those of functionals that match molecular beams, one of them RPBE), the mean absolute error was 0.41 eV (46% of the mean size) in rev-vdW-DF2, 0.50 (55%) in r²SCAN+rVV10, 0.35 (39%) in optB88-vdW and 0.16 (18%) in RPBE. On average rev-vdW-DF2 put the 7 from the gas 0.56 eV (77%) too low, the 5 splittings on the surface 0.29 eV (31%) too low and the 3 recombinations 0.28 eV (22%) too high. In rev-vdW-DF2, 29 differences between them of over 0.2 eV (0.87 on average) were 58% off, and 86% had the right sign. So rev-vdW-DF2 missed our pass mark (0.2 eV and 25%, with differences under 50% off and 85% right in sign). RPBE met it. Trends between faces are barely tested. No measured case had a halogen, a precursor or a large ligand, or was on Mo or a silicide.", "A random 162 steps were searched again on PET-MAD alone, about three times as hard and from another seed. In rev-vdW-DF2 its top was over 0.1 eV lower (about 14% of a typical barrier) in 24, and that much higher in 11. Only 10 of the lower ones were converged saddles that lead to the products, and those were at most 0.5 eV lower.", "As a test of the program alone, VASP made r²SCAN+rVV10 single points on the same structures for 1099 steps of smaller fragments without spin. Its barriers differed from our DFT code's by a mean 0.004 eV (0.6% of their mean size), and by at most 0.03."], "outcome": "The top is a saddle that was converged on DFT's forces, with a negative curvature along its mode. DFT relaxations from its two sides gave the structures before and after it. Those could stop at 0.05 eV/Å, so either may be a shelf and no true minimum.", "top_above_the_reactants_eV": {"rev-vdW-DF2": 0.89, "r²SCAN+rVV10": 0.96, "optB88-vdW": 0.96, "RPBE": 1.12, "range": "0.23 eV, 23% of their mean size (0.07 eV without RPBE)"}, "reaction_energy_eV": {"rev-vdW-DF2": -0.36, "r²SCAN+rVV10": -0.46, "optB88-vdW": -0.31, "RPBE": -0.14, "range": "0.32 eV, 101% of their mean size (0.15 eV without RPBE)", "signs": "agree"}, "rates": {"about": "By transition-state theory, at kT/h over the highest in free energy of the top and the two sides, with no tunnelling, diffusion or count of equivalent paths. Where two fragments meet, a constant is per site, and is to be multiplied by both coverages. The adsorbate's atoms vibrate harmonically on a rigid slab, with imaginary modes and those under 50 cm⁻¹ raised to that, which understates the entropy of what is loosely bound.", "°C": [200, 300, 400], "forward": {"rev-vdW-DF2_zero_point_change_to_the_top_eV": -0.17, "rev-vdW-DF2_prefactor_over_the_top_at_300_°C_per_s": "2.1e+12", "log10_rate_constant_per_s": {"rev-vdW-DF2": [4.6, 6.0, 7.0], "r²SCAN+rVV10": [3.8, 5.3, 6.4], "optB88-vdW": [3.8, 5.4, 6.4], "RPBE": [2.1, 3.9, 5.2], "range": [2.5, 2.1, 1.8], "range_without_RPBE": [0.8, 0.7, 0.6]}}, "backward": {"rev-vdW-DF2_zero_point_change_to_the_top_eV": -0.03, "rev-vdW-DF2_prefactor_over_the_top_at_300_°C_per_s": "9.9e+12", "log10_rate_constant_per_s": {"rev-vdW-DF2": [0.0, 2.3, 3.9], "r²SCAN+rVV10": [-1.8, 0.8, 2.6], "optB88-vdW": [-0.3, 2.1, 3.7], "RPBE": [-0.2, 2.2, 3.8], "range": [1.8, 1.5, 1.3], "range_without_RPBE": [1.8, 1.5, 1.3]}}}, "in_rev-vdW-DF2": {"apart": {"CH3CH2CHC*": "C to 1 Si and 2 Zr; C to 1 Zr", "CH3CHCHC*": "C to 1 Si and 2 Zr; C to 1 Zr; C to 1 Si", "H*": "H to 1 Si and 1 Zr"}, "along_the_path": {"before": {"eV_against_the_top_on_the_structures_mesh": -0.9, "parting_C4–H5_Å": 1.1, "bonded": "C to 1 Si and 2 Zr; C to 1 Zr"}, "top": {"eV_against_the_top_on_the_structures_mesh": 0.0, "parting_C4–H5_Å": 1.7, "bonded": "C to 1 Si and 2 Zr; C to 1 Zr (×2); H to 1 Si and 1 Zr"}, "after": {"eV_against_the_top_on_the_structures_mesh": -0.34, "parting_C4–H5_Å": 2.67, "bonded": "C to 1 Si and 2 Zr; C to 1 Zr (×2); H to 1 Si and 1 Zr"}}, "at_the_top": {"bonds_to_the_slab_Å": {"C1–Si(s)": [1.86], "C1–Zr(s)": [2.27, 2.42], "C2–Zr(s)": [2.52], "C4–Zr(s)": [2.73], "H5–Si(s)": [1.75], "H5–Zr(s)": [2.08]}, "own_bonds_Å": {"C1–C2": 1.4, "C2–C4": 1.43, "C4–C7": 1.5}, "bader_charge_e": -1.72, "bader_charges_e": {"C1": -1.27, "C2": -0.1, "C4": -0.12, "C7": 0.03}, "work_function_eV": {"clean": 4.95, "with_it": 4.35}, "d_band_centre_of_the_bonded_atoms_when_clean_eV": 1.31, "largest_move_of_a_slab_atom_Å": 0.24, "wavenumbers_cm-1": "849i 89 129 164 223 260 286 364 478 498 605 803 866 907 969 1017 1084 1173 1217 1245 1290 1360 1410 1422 1446 2923 2956 2978 2985 3001", "structure_Å": "C1 0.00 0.00 0.51; C2 0.17 -1.16 1.28; H3 1.20 -1.51 1.47; C4 -0.90 -1.95 1.79; H5 -1.99 -2.54 0.62; H6 -1.79 -1.37 2.08; C7 -0.64 -3.20 2.58; H8 0.26 -3.72 2.22; H9 -1.49 -3.90 2.51; H10 -0.50 -2.95 3.65; Zr(s) 1.11 1.25 -1.03; Zr(s) -0.88 -1.73 -0.94; Si(s) -1.57 0.89 0.10; Si(s) -3.60 -2.23 0.01"}}, "run_times": ["a search for a fragment's poses with the learned potential PET-MAD (64 atoms): 601 s on 16 vCPUs (Intel Xeon).", "a search for a step's saddles with the learned potential PET-MAD (64 atoms): 651 s on 16 vCPUs (AMD EPYC).", "rev-vdW-DF2 search for a saddle and its ends in our DFT code, with the learned potential PET-MAD choosing the steps, 2 runs (64 atoms): 429 to 596 s each on 16 vCPUs (AMD EPYC).", "rev-vdW-DF2 relaxation of a slab in our DFT code (54 atoms): 18 s on 16 vCPUs (AMD EPYC).", "rev-vdW-DF2 single point on a slab in our DFT code, with a search for lower electronic states, 3 runs (54 to 64 atoms): 10 to 330 s each on 16 vCPUs (AMD EPYC, Intel Xeon).", "r²SCAN+rVV10 single point on a slab in our DFT code, with a search for lower electronic states, 2 runs (54 to 64 atoms): 84 to 227 s each on 16 vCPUs (AMD EPYC, Intel Xeon).", "optB88-vdW single point on a slab in our DFT code, with a search for lower electronic states, 2 runs (54 to 64 atoms): 55 to 75 s each on 16 vCPUs (Intel Xeon).", "RPBE single point on a slab in our DFT code, with a search for lower electronic states, 2 runs (54 to 64 atoms): 27 to 42 s each on 16 vCPUs (AMD EPYC, Intel Xeon).", "searches for saddles and their ends with a learned potential, and not DFT (64 atoms): 20 s on one shared H100.", "rev-vdW-DF2 force constants of an adsorbate by finite differences in our DFT code, 2 runs (64 atoms): 351 to 1,438 s each on 16 vCPUs (Intel Xeon)."]}